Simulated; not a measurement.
{"formula": "MgZnTeSe", "space_group": "R3m", "property": "point defect", "of": {"defect": "interstitial H"}, "method": {"name": "r²SCAN+rVV10 supercell at one k-point, searched from several starting structures in PBEsol, corrected for its size, and set against HSE06's band edges", "program": "VASP 6.6.1, with our DFT code for the band edges and the permittivity, and pydefect 0.10.1 for the correction", "known_error": "Hydrogen's levels were 0.07 eV from measured ones on average in eight semiconductors; formation energies were 0.5 eV off for Schottky and Frenkel pairs, nearly all in halides, and a like calculation of neutral oxygen vacancies was 0.8 eV off."}, "notes": ["Charges from +1 to −1 were calculated, in a supercell of 48 atoms whose images lie 11.3 Å apart. There, at one mean-value k-point, away from Γ, VASP relaxed eleven defect structures with PBEsol, and then, with r²SCAN+rVV10, the best at each charge that the defect held. A relaxation stops, often at its first step in the second functional, once it is predicted to gain under 4 meV more in the first or 8 meV in the second, and that gain is counted. One that runs out of steps may have up to 50 meV left. The size correction (after Kumagai and Oba) uses a static permittivity of 8.4.", "H₂ is taken as no richer than at 1000 K and 1 bar, and all else is at 0 K.", "Only its likeliest places were calculated, so a lower one may have been missed. Only the nearest neighbours are listed, so longer bonds may be left out. HSE06 often makes so wide a gap too narrow, by a few tenths of an eV or, in the widest, by over 2 eV, so levels may lie further from one edge or both than is given, and one just inside the true gap may be missed. The edges' error also passes into the formation energies of charged states, and of those with a shallow or localised carrier.", "The remaining notes are on the crystal's structure and ground state.", "The gap in r²SCAN+rVV10 is typically 20 to 30% too narrow, by our tests.", "With spin–orbit coupling a gap in r²SCAN+rVV10 is usually too narrow, so it needn't be nearer the real one than the gap without."], "structure": {"cell": {"a": 4.263, "c": 20.817}, "sites": [["Mg", "3a", 0, 0, 0], ["Zn", "3a", 0, 0, 0.4881], ["Te", "3a", 0, 0, 0.8654], ["Se", "3a", 0, 0, 0.37]], "relaxed_in": "r²SCAN+rVV10", "starting_structure": "a calculated one, made by putting other elements into a structure from the Materials Project or the Crystallography Open Database and relaxing it with the learned potential PET-OMat"}, "values": {"host_band_gap_eV": 2.54, "stable_charges": [1, -1], "transition_levels": [{"charges": "+1/-1", "above_valence_band_eV": 0.92, "below_conduction_band_eV": 1.62}], "formation_energy_with_fermi_level_at_valence_band_top_eV": {"+1": 1.15, "-1": 2.99}, "formation_energy_with_fermi_level_in_mid_gap_eV": 1.72, "growth_for_these_energies": {"favours_the_defect": "most", "chemical_potentials_from_elements_at_0_K_eV": {"H": -0.71}, "in_equilibrium_with": ["H₂ gas at 1000 K and 1 bar"]}}, "ground_state": {"method": "r²SCAN+rVV10", "program": "our DFT code", "energy_above_hull_meV_per_atom": 38, "magnetic_order": "none"}, "notes_on_the_results": {"notes": ["Aligned by the mean electrostatic potential, HSE06's valence-band top lies 0.27 eV below r²SCAN+rVV10's, and its conduction-band bottom 0.10 eV above r²SCAN+rVV10's, whose gap is 2.16 eV with the supercell's settings. These values leave out spin–orbit coupling, which narrows the ground state's gap by 0.25 eV. Unless it is said below, a deep level stays put while those edges move, so its depth changes by that edge's shift.", "The level (+1/−1) takes more than one electron at once (negative U), and there the charge 0 lies 0.40 eV higher with its hole self-trapped (and its self-interaction taken out).", "At a charge of +1, it has 1 Se at 1.49 Å, and one Zn atom has moved 0.8 Å away from it. At a charge of −1, it has 3 Mg at 2.02 Å.", "The following capture's numbers are only for information, and aren't settled, since one of its two states is never stable. At a charge of 0 the defect can capture an electron from the conduction-band bottom, which frees 2.02 eV. The atoms then move, by 5.0 amu^½ Å in mass-weighted distance, and give 1.01 eV to phonons, so the emission peaks at 1.01 eV. Of that relaxation, 0.11 eV is the correction for the cell's size, mostly for the ions' polarisation beyond it. The motion and its forces are only those within the cell. By the forces that set off that motion, the phonons' mean energy is 35 meV, and so the Huang–Rhys factor is 29. That makes the band 0.44 eV wide at half its height in the cold, and 0.58 eV at 300 K. The two states' parabolas cross 0.25 eV up, which is the classical barrier to capture without light. Any error in HSE06's gap passes into these energies. This capture is at the level (0/−1), 0.52 eV above the valence-band top and 2.02 eV below the conduction-band bottom. That isn't among the levels above, since the state at a charge of 0 misses being stable by 0.40 eV where it comes nearest. In that state the hole traps itself. 42% of its orbital is on one H, with 35% in all on three Se nearby. The H's 3 bonds to Mg, of 2.02 Å, lengthen by between 0.18 and 0.62 Å. The H moves 0.27 Å relative to those neighbours.", "With the Fermi level at the valence-band top, the formation energy is 2.48 eV at a charge of 0. By these runs that charge is never stable."]}, "run_times": {"this_property": ["Our DFT code, r²SCAN single point, 2 runs (4 atoms): 8 s (108 k-points) and 24 s (392 k-points) on 4 vCPUs.", "Our DFT code, r²SCAN single point with band energies, 2 runs (4 atoms, 108 k-points): 4 s (bands at 3 k-points) and 12 s (bands at 68 k-points) on 4 vCPUs (Intel Xeon).", "Our DFT code, HSE06 single point (4 atoms, 108 k-points): 14 s on 16 vCPUs (AMD EPYC).", "Our DFT code, r²SCAN single point with band energies (4 atoms, 196 k-points, bands at 4 k-points): 7 s on 4 vCPUs (AMD EPYC).", "Our DFT code, r²SCAN DFPT Γ-point phonons, permittivity and Born charges with their ground state (4 atoms, 196 k-points, further k-points of its own for the field's response): 57 s on 4 vCPUs (AMD EPYC).", "pydefect, finite-size charge corrections, 17 runs: 2 to 4 s each on 4 vCPUs (AMD EPYC), summing to 47 s.", "Its runs, timed or not, include those on the perfect crystal, and any on an element, but not those behind its hull of competing phases."]}}